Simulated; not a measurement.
{"series": "one dangling bond's passivants (at H167, a dangling bond on N, backed by three Ga) in a stack of Al₂SiO₅ on GaN(0001), by the passivant", "what_changes": "the passivant", "about": "These values are gathered from the members' own records, and the series may have further members that aren't given here. A pair of members is compared in the methods that have both. The methods disagree on it if two put it in opposite orders, each by more than any stated margin, and it's otherwise too close to tell if one is within that margin. Signs are counted likewise. A percentage is null where the mean size is within the margin. Agreement between methods doesn't show that they're right.", "quantities": [{"quantity": "the binding energy against the free atoms or radicals, in eV, with the Fermi level at mid-gap in GaN", "methods_and_checks": ["Plane-wave PAW DFT, with waves that fade out about a cutoff of 510 eV and end at 561, the one k-point (¼, ¼, ¼) and 0.01 eV of Gaussian smearing. The meta-GGA r²SCAN and the screened hybrid HSE06 each relaxed all the atoms, at a fixed lattice. The learned potential PET-MAD proposed the forms. Each defect is in its lowest held charge, and a group such as OH is whole unless a note says otherwise. A layer's band edges are calculated apart, in the same functional on a k-mesh, and lined up by the potential at its inner atoms. They are the bulk material's, and lack a thin layer's confinement, though a monolayer's are those of the lone sheet. A crystal's have r²SCAN's shift from spin–orbit coupling, which nothing else has, and a glass's lie in the tails of its bands. Against 10 measured activation energies of H₂'s reaction with dangling bonds and of the H's loss, with zero-point terms, HSE06 was 0.35 eV off on average (16% of their size). That missed our marks, but beat predicting no change between like cases. The others' mean misses were: HISS 0.36 eV (17%), r²SCAN 0.39 eV (18%). At the Si and Ge of a channel, its barriers counted from H₂ in the gas were on average 0.33 eV too low (21%), and its energies to free an H atom 0.48 eV too high (18%). Some of the measured barriers count from H₂ dissolved in the oxide, which could move that first error by 0.1 eV (6%) either way. Those are all in Si, SiGe, SiC or SiO₂, and no other material's, passivant's or step's energy was checked. r²SCAN's anharmonic X–H stretches were on average 2.6% from 12 measured ones, some of them on free surfaces. That failed our check, as it did no better between like cases than predicting no change. Against 10 measured levels of dangling bonds at Si and SiC under SiO₂, HSE06 was 0.58 eV off on average (28% of the gap). That failed our check, as it did no better between like cases than predicting no change. On Si its +1/0 levels were on average 0.31 eV too low (28%), and its 0/−1 levels 0.13 eV too high (12%). On SiC those of a C adatom over a second-layer C, which may not be the measured centre, were 2.01 eV too high (62%). On the hollow site, which was tried afterwards, its +1/0 level was 0.43 eV too low (13%), and its 0/−1 level 0.92 eV too high (28%). Against 46 measured levels of main-group defects in bulk crystals, placed in the middle of such stacks' channels, HSE06 gave a value for 43, and was 0.13 eV off on average (7% of the gap). That missed our marks, but beat predicting no change between like cases. Against 24 measured levels of transition metals placed likewise, HSE06 was 0.18 eV off on average (13% of the gap). That passed our check. Against 9 measured levels in insulators, which are less surely assigned, HSE06 gave a value for 7, and was 0.54 eV off on average (8% of the insulator's calculated gap), mostly too low. That missed our marks, but beat predicting no change between like cases. Against 36 measured valence offsets at insulators, HSE06 was 0.73 eV off on average (36% of their size), mostly too low. That missed our marks, but beat predicting no change between like cases. HSE06's isotropic hyperfine couplings were a median of 22% from 9 measured ones. That missed our marks, but beat predicting no change between like cases."], "members": [{"member": "F", "note": "At mid-gap HSE06 has the charge 0 when bare, and −1 with the passivant. The stack was built round an H atom at this site, so a larger passivant may have less room than one that was there as the insulator grew. In HSE06's charge −1 the passivant has left the defect's own atoms, and bonds to Al177. In HSE06's charge −2 the passivant has left the defect's own atoms, and bonds to Al177. With the passivant: In HSE06's charge −1 and −2 every held start rebonded, so that the defect left the site at which it was made, or spread into the glass. A level to a charge that stayed includes that rearrangement, which needn't be undone when the carrier returns. ", "HSE06": 3.35, "HISS": 3.49, "r²SCAN": 3.77}, {"member": "H", "HSE06": 4.86, "HISS": 4.89, "r²SCAN": 4.75}], "agreement": {"margin": 0.05, "all methods": {"on_each_member's_sign": {"agree": 2, "disagree": 0}, "on_each_pair's_order": {"agree": 1, "disagree": 0}}, "HISS against HSE06": {"on_each_member's_sign": {"agree": 2, "disagree": 0}, "on_each_pair's_order": {"agree": 1, "disagree": 0}, "mean_difference": 0.085, "mean_absolute_difference_as_percent_of_the_mean_size": 2.1, "mean_absolute_difference_in_changes_between_members_as_percent_of_their_mean_size": 7.3}, "r²SCAN against HSE06": {"on_each_member's_sign": {"agree": 2, "disagree": 0}, "on_each_pair's_order": {"agree": 1, "disagree": 0}, "mean_difference": 0.155, "mean_absolute_difference_as_percent_of_the_mean_size": 6.5, "mean_absolute_difference_in_changes_between_members_as_percent_of_their_mean_size": 35.1}}}, {"quantity": "the energy that passivation takes up, in eV, with atoms exchanged with their elements and the Fermi level at mid-gap in GaN", "methods_and_checks": ["Plane-wave PAW DFT, with waves that fade out about a cutoff of 510 eV and end at 561, the one k-point (¼, ¼, ¼) and 0.01 eV of Gaussian smearing. The meta-GGA r²SCAN and the screened hybrid HSE06 each relaxed all the atoms, at a fixed lattice. The learned potential PET-MAD proposed the forms. Each defect is in its lowest held charge, and a group such as OH is whole unless a note says otherwise. A layer's band edges are calculated apart, in the same functional on a k-mesh, and lined up by the potential at its inner atoms. They are the bulk material's, and lack a thin layer's confinement, though a monolayer's are those of the lone sheet. A crystal's have r²SCAN's shift from spin–orbit coupling, which nothing else has, and a glass's lie in the tails of its bands. Against 10 measured activation energies of H₂'s reaction with dangling bonds and of the H's loss, with zero-point terms, HSE06 was 0.35 eV off on average (16% of their size). That missed our marks, but beat predicting no change between like cases. The others' mean misses were: HISS 0.36 eV (17%), r²SCAN 0.39 eV (18%). At the Si and Ge of a channel, its barriers counted from H₂ in the gas were on average 0.33 eV too low (21%), and its energies to free an H atom 0.48 eV too high (18%). Some of the measured barriers count from H₂ dissolved in the oxide, which could move that first error by 0.1 eV (6%) either way. Those are all in Si, SiGe, SiC or SiO₂, and no other material's, passivant's or step's energy was checked. r²SCAN's anharmonic X–H stretches were on average 2.6% from 12 measured ones, some of them on free surfaces. That failed our check, as it did no better between like cases than predicting no change. Against 10 measured levels of dangling bonds at Si and SiC under SiO₂, HSE06 was 0.58 eV off on average (28% of the gap). That failed our check, as it did no better between like cases than predicting no change. On Si its +1/0 levels were on average 0.31 eV too low (28%), and its 0/−1 levels 0.13 eV too high (12%). On SiC those of a C adatom over a second-layer C, which may not be the measured centre, were 2.01 eV too high (62%). On the hollow site, which was tried afterwards, its +1/0 level was 0.43 eV too low (13%), and its 0/−1 level 0.92 eV too high (28%). Against 46 measured levels of main-group defects in bulk crystals, placed in the middle of such stacks' channels, HSE06 gave a value for 43, and was 0.13 eV off on average (7% of the gap). That missed our marks, but beat predicting no change between like cases. Against 24 measured levels of transition metals placed likewise, HSE06 was 0.18 eV off on average (13% of the gap). That passed our check. Against 9 measured levels in insulators, which are less surely assigned, HSE06 gave a value for 7, and was 0.54 eV off on average (8% of the insulator's calculated gap), mostly too low. That missed our marks, but beat predicting no change between like cases. Against 36 measured valence offsets at insulators, HSE06 was 0.73 eV off on average (36% of their size), mostly too low. That missed our marks, but beat predicting no change between like cases. HSE06's isotropic hyperfine couplings were a median of 22% from 9 measured ones. That missed our marks, but beat predicting no change between like cases."], "members": [{"member": "F", "note": "At mid-gap HSE06 has the charge 0 when bare, and −1 with the passivant. The stack was built round an H atom at this site, so a larger passivant may have less room than one that was there as the insulator grew. In HSE06's charge −1 the passivant has left the defect's own atoms, and bonds to Al177. In HSE06's charge −2 the passivant has left the defect's own atoms, and bonds to Al177. With the passivant: In HSE06's charge −1 and −2 every held start rebonded, so that the defect left the site at which it was made, or spread into the glass. A level to a charge that stayed includes that rearrangement, which needn't be undone when the carrier returns. ", "HSE06": -2.57, "HISS": -2.84, "r²SCAN": -2.92}, {"member": "H", "HSE06": -2.59, "HISS": -2.62, "r²SCAN": -2.41}, {"member": "O in place of the N", "HSE06": -4.36, "HISS": -4.41, "r²SCAN": -4.23}, {"member": "S in place of the N", "HSE06": -1.81, "HISS": -1.88, "r²SCAN": -1.57}, {"member": "Se in place of the N", "note": "With the passivant: In HSE06's charge 0 the stack has rebonded well beyond the defect, and an atom over 5 Å away has moved by over 1 Å. Its energy and levels include that rearrangement. ", "r²SCAN": -1.0}]}]}